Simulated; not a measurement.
{"formula": "K2AuBi", "space_group": "Cmcm", "property": "band gap under pressure", "method": {"name": "r²SCAN+rVV10, from cells of slightly less and more volume with the shape and atoms relaxed, at 0 K", "program": "dft", "known_error": "In our tests of r²SCAN on nine mostly stiff crystals without moments, the gap's dE/d ln V was on average 1.0 eV from the measured one and its dE/dP 7 meV per GPa, though a soft crystal's error per GPa can be many times that."}, "notes": ["The slopes leave out spin–orbit coupling, which can change them.", "The remaining notes are on the crystal's structure and ground state.", "With spin–orbit coupling a gap in r²SCAN+rVV10 is usually too narrow, so it needn't be nearer the real one than the gap without."], "caution": "Some of these results are doubtful; see the notes after them.", "structure": {"cell": {"a": 10.576, "b": 7.872, "c": 6.583}, "sites": [["K", "8g", 0.1702, 0.3214, 0.25], ["Au", "4a", 0, 0, 0], ["Bi", "4c", 0, 0.721, 0.25]], "relaxed_in": "r²SCAN+rVV10", "starting_structure": "a calculated one from the Materials Project"}, "values": {"gap_slope_with_pressure_meV_per_GPa": 7.8, "gap_slope_with_log_volume_eV": -0.14, "least_direct_gap_slope_with_log_volume_eV": -0.04, "hydrostatic_bulk_modulus_GPa": 17.7}, "ground_state": {"method": "r²SCAN+rVV10", "program": "dft", "energy_above_hull_meV_per_atom": 0, "band_gap_eV": 1.21, "band_gap_with_spin_orbit_eV": 1.08, "magnetic_order": "none"}, "notes_on_the_results": {"notes": ["With 2% less and more volume (steps of 0.02 in ln V), and the shape and atoms relaxed, the pressure changes by +0.37 and −0.33 GPa, which is a bulk modulus of 17.7 GPa. Each 1% of volume changes a by 0.39%, b by 0.03% and c by 0.59%.", "The r²SCAN+rVV10 gap changes by +3 meV when squeezed and by −3 meV when stretched, so dE/d ln V is −0.14 eV and dE/dP is 7.8 meV per GPa.", "The least direct gap changes by 0 meV when squeezed and by −2 meV when stretched, so its dE/d ln V is −0.04 eV and its dE/dP is 2.2 meV per GPa. The two sides differ, so that slope is rough.", "A slope of under 1 eV in the volume is within the method's error, so even its sign is unsure.", "The remaining notes are on the crystal's structure and ground state.", "Spin–orbit coupling narrows the gap in r²SCAN+rVV10 little, if at all. In our tests on such compounds of Pb, Bi or Po, that gap was typically 20 to 30% narrower than HSE06's, which may itself be too wide."]}, "run_times": {"this_property": ["r²SCAN+rVV10 relaxation in a fixed cell, 6 runs (8 atoms, 144 k-points): from 8 s (1 step) to 15 s (4 steps) on 16 vCPUs (AMD EPYC), summing to 70 s.", "r²SCAN+rVV10 single point with band energies, 3 runs (8 atoms, 36 k-points, bands at 39 k-points): 13 s each on 4 vCPUs (AMD EPYC), summing to 39 s.", "Together these used 21 vCPU-minutes."]}}